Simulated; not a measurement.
{"formula": "V2Ru3Si", "space_group": "Cmmm", "property": "magnetocrystalline anisotropy and orbital moments", "method": {"name": "r²SCAN with spin–orbit coupling, in the projected form, by second variation, summed by tetrahedra", "program": "dft", "known_error": "On 20 ferromagnetic metals in our tests, given their measured structures and orders, it had the measured easy direction for 16 and the anisotropy constant within a factor of two for 10, but another order can reverse its sign. r²SCAN has no unique form for spins that can tilt. On 60 random magnets with small cells, in the DFT code but with smearing, older PAW data and coarser k-meshes, the spin–orbit part in its multicollinear form, which we trust less, differed from the projected form's by a median of 21%, and had the other sign for 6. In the projected form, second variation came within 10% of self-consistent runs for 56 of the 58 of those that had both."}, "notes": ["The anisotropy is for 0 K, and includes the dipolar energy. We haven't tested the orbital moments against measurements.", "An element's sites are numbered as they come in the structure.", "The remaining notes are on the crystal's structure and ground state.", "r²SCAN can give a metal moments that are too large, or that the real one lacks, and can choose the wrong order."], "caution": "Some of these results are doubtful; see the notes after them.", "structure": {"cell": {"a": 4.172, "b": 12.523, "c": 5.987}, "sites": [["V", "2a", 0, 0, 0], ["V", "2d", 0, 0, 0.5], ["V", "4i", 0, 0.3333, 0], ["Ru", "4l", 0, 0.5, 0.2578], ["Ru", "8n", 0, 0.1694, 0.2615], ["Si", "4j", 0, 0.337, 0.5]], "relaxed_in": "r²SCAN", "starting_structure": "a calculated one from the Alexandria database"}, "values": {"anisotropy_constant_MJ_per_m3": 0.018, "anisotropy_energy_meV_per_magnetic_atom": 0.0059, "easy_axis": "b", "hard_axis": "c", "direction_is_clear_of_the_k_point_error": false, "spin_magnetisation_T": 0.24, "orbital_moments_μB": {"spins along b": {"V1": -0.006, "V2": 0.001, "V3": -0.006, "Ru1": 0.007, "Ru2": 0.008}, "spins along a": {"V1": -0.008, "V2": 0.004, "V3": -0.008, "Ru1": 0.008, "Ru2": 0.007}}}, "ground_state": {"method": "r²SCAN", "program": "dft", "energy_above_hull_meV_per_atom": 23, "magnetic_order": "ferromagnetic"}, "notes_on_the_results": {"notes": ["Spin–orbit coupling is added to the collinear state by second variation. In r²SCAN the spin moments within atomic spheres are V1 1.07, V2 0.46, V3 0.88, Ru1 −0.07, Ru2 −0.06 μB. The magnetic atoms are taken to be those of V1 and V3.", "The easiest direction comes out as b. Spins along a cost 0.0059 meV per magnetic atom more, and along c, the hardest, 0.0614. The barrier between the first two is K = 0.0182 MJ/m³, to within about 0.0195 from the k-points and how they are summed. K is too near its error, so which direction is easier isn't settled.", "In meV per magnetic atom, the energy along a less that along b is made of +0.0086 from spin–orbit coupling in second variation with smearing, −0.0025 from removing the smearing and −0.0002 from the dipolar fields between the atoms (without a sample's shape). Half the change in each element's spin–orbit energy is V −0.0121, Ru +0.0205, Si −0.0003. That splits what two elements cause together equally between them, and would add up to the first part if second order were exact.", "Orbital moments are means over a site's atoms, projected on orthogonalised (Löwdin) atomic orbitals, in second variation, and positive where parallel to the atom's spin.", "The anisotropy field 2|K|/M would be 0.188 T and the hardness 0.62, but no field, magnetic hardness or energy product is given as a value, since K's sign isn't settled.", "The elements' parts nearly cancel, so second variation may be far off a self-consistent result.", "The dipolar part is summed over the spin density of the run without spin–orbit coupling. It leaves out each atom's field on itself, taking an atom to be all the points that lie nearest to it.", "In its projected form, r²SCAN sees the spin density only along the direction that is being tested, so a tilt of the spins away from that direction has no exchange field.", "The finest k-mesh has 2,400 points. The directions' energies are summed on it by tetrahedra, which have no smearing but converge more slowly with the k-mesh. The density, the spin and orbital moments and the elements' shares have a Gaussian smearing of 0.1 eV. The PAW data and the cutoff, of 495 eV, are the defaults of the DFT code."]}, "run_times": {"this_property": ["r²SCAN single point (12 atoms, 300 k-points, spin-polarised): 23 s on 4 vCPUs (Intel Xeon).", "NumPy and SciPy, dipolar sum over the spin density: 5 s on 4 vCPUs (Intel Xeon).", "r²SCAN single point with force-theorem magnetic anisotropy, continued from the converged state (12 atoms, 300 k-points, 2,400-point k-mesh for the non-self-consistent bands, spin-polarised): 4.7 min on 4 vCPUs (Intel Xeon).", "Together these used 21 vCPU-minutes."]}}